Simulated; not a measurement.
{"formula": "CrNi5Pt6", "space_group": "Immm", "property": "electric field gradients and quadrupole couplings", "method": {"name": "r²SCAN", "program": "our DFT code", "known_error": "These runs use our DFT code's usual PAW data, as the ground state did."}, "notes": ["The gradients are for atoms at rest. Vzz is the tensor's principal value of largest size. A coupling is the size of eQVzz/h, for the isotope's tabulated quadrupole moment Q (Stone, IAEA, INDC(NDS)-0833, 2021). A site's number counts its element's sites in the structure's order.", "Spin–orbit coupling is left out, which can move the gradients at and beside Pt. In our tests it moved some heavy elements' by next to nothing, and Bi's in Bi₂Se₃ by over half.", "The gradients are those of the magnetic state, whose order, uneven filling of the orbitals or slight distortion can give a site a gradient or an asymmetry that the structure's symmetry forbids. Where it makes a site's atoms differ, the largest is given. An NQR line leaves out the hyperfine field of that order, which would split it.", "The remaining notes are on the crystal's structure and ground state.", "r²SCAN puts the magnetic metals Cr, Fe and Co too low in energy beside many of their compounds, so one that has been made can seem unstable, most of all where that element is among its competing phases.", "r²SCAN can give a metal moments that are too large, or that the real one lacks, and can choose the wrong order."], "caution": "Some of these results are doubtful; see the notes after them.", "values": {"sites": {"Cr": {"Vzz_1e21_V_per_m2": -0.51, "asymmetry": 0.1, "isotope": "53Cr", "quadrupole_coupling_size_MHz": 1.86, "highest_NQR_line_MHz": 0.934}, "Ni1": {"Vzz_1e21_V_per_m2": 4.29, "asymmetry": 0.01, "isotope": "61Ni", "quadrupole_coupling_size_MHz": 16.8, "highest_NQR_line_MHz": 8.41}, "Ni2": {"Vzz_1e21_V_per_m2": 3.82, "asymmetry": 0.09, "isotope": "61Ni", "quadrupole_coupling_size_MHz": 15.0, "highest_NQR_line_MHz": 7.5}, "Ni3": {"Vzz_1e21_V_per_m2": 2.52, "asymmetry": 0.23, "isotope": "61Ni", "quadrupole_coupling_size_MHz": 9.88, "highest_NQR_line_MHz": 4.98}, "Pt1": {"Vzz_1e21_V_per_m2": 8.86, "asymmetry": 0.31, "Vzz_axis": "along b"}, "Pt2": {"Vzz_1e21_V_per_m2": 7.74, "asymmetry": 0.18, "Vzz_axis": "at 48° to its shortest bond (to Ni)"}}}, "structure": {"cell": {"a": 3.837, "b": 7.21, "c": 11.536}, "sites": [["Cr", "2a", 0, 0, 0], ["Ni", "2d", 0.5, 0, 0.5], ["Ni", "4i", 0, 0, 0.331], ["Ni", "4j", 0.5, 0, 0.1653], ["Pt", "4h", 0, 0.2449, 0.5], ["Pt", "8l", 0, 0.2526, 0.1673]], "relaxed_in": "r²SCAN", "starting_structure": "a calculated one from the Alexandria database"}, "ground_state": {"method": "r²SCAN", "program": "our DFT code", "energy_above_hull_meV_per_atom": 10, "magnetic_order": "ferrimagnetic"}, "notes_on_the_results": {"notes": ["By Löwdin's projections in our DFT code, Pt1's d orbitals hold 9.00 electrons, and dxy + dx²−y² − (dxz + dyz)/2 − dz² is −0.07, with z along the axis of Vzz; Pt2's d orbitals hold 9.01 electrons, and dxy + dx²−y² − (dxz + dyz)/2 − dz² is −0.07, with z along the axis of Vzz. These counts move charge from anions to cations, so they compare only between sites with like neighbours, and to about 0.03 electron. A positive imbalance makes Vzz more positive, but uneven p orbitals, which aren't counted, often outweigh it.", "The gradient at Pt1 and Pt2 is what is left of large parts that cancel.", "The gradient at Ni1, Ni2 and Ni3 is less sure than the known error says. In our repeats of gradients over 0.3 × 10²¹ V/m² that passed our other checks, our DFT code's and VASP's sizes differed by over a quarter at 17 of 48 sites of Ni, against 4% of the sites of most other elements.", "At Cr, Ni1, Ni2 and Ni3, a coarser mesh of k-points may change the gradient by up to a quarter, or by 0.04 × 10²¹ V/m² where it is small.", "We haven't compared a gradient at Pt1 and Pt2 with measurement, so the known error doesn't cover it."]}, "run_times": {"this_property": ["Our DFT code, r²SCAN single point with electric field gradients (12 atoms, 1,152 k-points, spin-polarised): 1.8 min on 16 vCPUs (Intel Xeon).", "Our DFT code, r²SCAN single point with electric field gradients on a coarser k-mesh as a check (12 atoms, 540 k-points, spin-polarised): 3.3 min on 4 vCPUs (Intel Xeon).", "Our DFT code, r²SCAN single point (12 atoms, 540 k-points, spin-polarised): 1.7 min on 16 vCPUs (Intel Xeon).", "Together these used 69 vCPU-minutes."]}}